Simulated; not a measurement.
{"formula": "Tl2Mn(H2P2O7)2·2H2O", "space_group": "P-1", "property": "orbital make-up of the electronic states", "method": {"name": "r²SCAN+U (U = 1.7 eV on Mn), with Löwdin's projections of the states", "program": "our DFT code", "known_error": "In our tests on eleven compounds of Cr to Ni, VASP's U, which acts on other orbitals than our DFT code's, gave the d states 1 to 9 points more of the valence edge, in one made the lowest empty state another band's, and moved the d states' centre up by up to 0.4 eV and the anion's p down by up to 0.6 in the five where those were compared, while another choice of orbitals often changes a share by 10 to 60% of itself."}, "notes": ["Our DFT code projects the states on free atoms' orbitals, made orthogonal by Löwdin's method, and our own script averages over energy, so counts and shares are approximate.", "A shell's centre is the mean energy of the middle 80% of its filled states, over all its element's atoms, and its marks are the means around their 10% and 90% points. Its count includes its share of the bonds, so a formally empty shell has one too.", "Energies are from the valence-band top, and states are counted down to −12 eV, or −17 for Tl 6s. A shell may have gaps between its marks, so its centre is a mean and needn't be a level. Weight in a distant band can pull a mark far out, and the centre too.", "The U lowers the filled states of the shell that it acts on and raises the empty ones, so these figures depend on its size.", "The shares of the highest filled and the lowest empty state are means over any states that are degenerate with them. Those within 0.3 eV can differ, since a flatter band nearby can outweigh that state.", "The rest of the states lies in shells that aren't named, such as most elements' outer s, or in no orbital, as between the atoms. Most metals' empty p shells aren't projected on, so their neighbours' counts and shares take in part of that weight.", "These states are calculated without spin–orbit coupling, which would split Tl 6p.", "The remaining notes are on the crystal's structure and ground state.", "In our tests on oxides of divalent Mn or Ni, the gap in r²SCAN with a U was mostly too narrow, by up to 1.8 eV.", "With spin–orbit coupling a gap in r²SCAN+U is usually too narrow, so it needn't be nearer the real one than the gap without.", "r²SCAN+U can choose the wrong magnetic order, or give one to a crystal that really has none."], "caution": "Some of these results are doubtful; see the notes after them.", "structure": {"cell": {"a": 6.931, "b": 7.542, "c": 7.749, "alpha": 80.22, "beta": 72.51, "gamma": 84.37}, "sites": [["Tl", "2i", 0.3914, 0.7667, 0.2017], ["Mn", "1a", 0, 0, 0], ["H", "2i", 0.1104, 0.3254, 0.7804], ["H", "2i", 0.1249, 0.1936, 0.6383], ["H", "2i", 0.2376, 0.4542, 0.034], ["H", "2i", 0.4433, 0.2376, 0.4175], ["P", "2i", 0.1697, 0.2292, 0.2579], ["P", "2i", 0.2489, 0.6884, 0.7466], ["O", "2i", 0.0527, 0.2183, 0.7626], ["O", "2i", 0.0695, 0.7377, 0.6504], ["O", "2i", 0.2016, 0.1063, 0.1163], ["O", "2i", 0.2256, 0.4958, 0.8409], ["O", "2i", 0.2538, 0.1624, 0.4156], ["O", "2i", 0.2465, 0.8245, 0.8682], ["O", "2i", 0.2539, 0.4181, 0.1631], ["O", "2i", 0.4344, 0.7036, 0.5722]], "relaxed_in": "r²SCAN+U (U = 1.7 eV on Mn)", "starting_structure": "a calculated one from the Materials Project"}, "values": {"filled_shells": {"Tl 6s": {"electrons_per_atom": 2.0, "centre_eV": -3.31, "lower_mark_eV": -5.7, "upper_mark_eV": -1.7}, "Tl 6p": {"electrons_per_atom": 0.4, "centre_eV": -4.28, "lower_mark_eV": -7.0, "upper_mark_eV": -2.4}, "Mn 3d": {"electrons_per_atom": 5.2, "centre_eV": -1.75, "lower_mark_eV": -4.7, "upper_mark_eV": -0.1}, "H 1s": {"electrons_per_atom": 0.4, "centre_eV": -8.44, "lower_mark_eV": -10.4, "upper_mark_eV": -5.5}, "P 3p": {"electrons_per_atom": 1.1, "centre_eV": -6.8, "lower_mark_eV": -10.4, "upper_mark_eV": -3.7}, "O 2p": {"electrons_per_atom": 5.0, "centre_eV": -4.47, "lower_mark_eV": -8.6, "upper_mark_eV": -2.1}}, "shares_within_0.3_eV_of_the_valence_band_top_percent": {"Mn 3d": 63, "O 2p": 31, "P 3p": 1, "the rest": 5}, "shares_within_0.3_eV_of_the_conduction_band_bottom_percent": {"Tl 6p": 80, "O 2p": 4, "H 1s": 2, "P 3p": 1, "the rest": 12}, "shares_of_the_highest_filled_state_percent": {"Mn 3d": 62, "O 2p": 32, "P 3p": 1, "the rest": 5}, "shares_of_the_lowest_empty_state_percent": {"Tl 6p": 81, "O 2p": 3, "H 1s": 2, "Mn 3d": 1, "P 3p": 1, "the rest": 13}, "other_spins_edge_below_the_valence_band_top_eV": 1.52, "other_spins_edge_above_the_conduction_band_bottom_eV": 0.01, "top_and_bottom_have_opposite_spins": true}, "ground_state": {"method": "r²SCAN+U", "program": "our DFT code", "energy_above_hull_meV_per_atom": 0, "magnetic_order": "ferromagnetic", "kind_of_order_is_decided_in_this_method": false}, "notes_on_the_results": {"notes": ["What a shell has below the lowest energy that is counted, as in the 2s bands of N, O and F, is left out, so its count can be short. That limit may run through a band here, so the marks and centres of H 1s and P 3p may depend on it.", "The remaining notes are on the crystal's structure and ground state.", "The magnetic order is undecided, since the lowest states are too close to rank with confidence."]}, "run_times": {"this_property": ["Our DFT code, r²SCAN+U single point with density of states (31 atoms, 4×4×4 k-mesh, 576-point k-mesh for the density of states, spin-polarised): 8.1 min on 16 vCPUs (AMD EPYC)."]}}